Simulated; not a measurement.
{"formula": "KGeVTe3", "space_group": "P2_1/m", "property": "magnetocrystalline anisotropy and orbital moments", "method": {"name": "r²SCAN with spin–orbit coupling, in the projected form, by second variation", "program": "dft", "known_error": "Our tests hardly cover such a crystal, and so don't give its error. r²SCAN has no unique form for spins that can tilt. On 60 random magnets with small cells, in the DFT code but with older PAW data and coarser k-meshes, the spin–orbit part in its multicollinear form, which we trust less, differed from the projected form's by a median of 21%, and had the other sign for 6. In the projected form, second variation came within 10% of self-consistent runs for 56 of the 58 of those that had both."}, "notes": ["The anisotropy is for 0 K, and includes the dipolar energy. We haven't tested the orbital moments against measurements.", "An element's sites are numbered as they come in the structure.", "The remaining notes are on the crystal's structure and ground state.", "r²SCAN+rVV10 can choose the wrong magnetic order, or give one to a crystal that really has none."], "caution": "Some of these results are doubtful; see the notes after them.", "structure": {"cell": {"a": 8.862, "b": 4.054, "c": 11.078, "beta": 113.97}, "sites": [["K", "2e", 0.0668, 0.25, 0.2782], ["Ge", "2e", 0.4303, 0.25, 0.5483], ["V", "2e", 0.5239, 0.25, 0.1328], ["Te", "2e", 0.2789, 0.25, 0.8942], ["Te", "2e", 0.6486, 0.25, 0.7958], ["Te", "2e", 0.7583, 0.25, 0.411]], "relaxed_in": "r²SCAN+rVV10", "starting_structure": "a calculated one from the Alexandria database"}, "values": {"anisotropy_constant_MJ_per_m3": 0.021, "anisotropy_energy_meV_per_magnetic_atom": 0.024, "hard_axis": "[1 0 0.34]", "direction_is_clear_of_the_known_error": false, "spin_magnetisation_T": 0.13, "orbital_moments_μB": {"spins along b": {"V": -0.008, "Te1": 0.029, "Te2": 0.007, "Te3": 0.01}, "spins along [−0.03 0 1]": {"V": -0.004, "Te1": 0.017, "Te2": 0.012, "Te3": 0.004}}}, "ground_state": {"method": "r²SCAN+rVV10", "program": "dft", "energy_above_hull_meV_per_atom": 48, "magnetic_order": "ferromagnetic"}, "notes_on_the_results": {"notes": ["These values may be far off, even in sign, since it is an insulator whose V has 1 of one spin's d orbitals, and none of the other's, over 80% full.", "Spin–orbit coupling is added to the collinear state by second variation. In r²SCAN the spin moments within atomic spheres are V 2.08, Te1 −0.15, Te2 −0.07, Te3 −0.05 μB. Without spin–orbit coupling, and on a rough k-mesh, the gap is about 0.2 eV.", "The easiest direction comes out as b. Spins along [−0.03 0 1] cost 0.02 meV per magnetic atom more, and along [1 0 0.34], the hardest, 4.94. The barrier between the first two is K = 0.02 MJ/m³, to within about 0.01 from the k-points and their smearing. K is less than semilocal functionals usually miss by in an insulator, so which direction is easier isn't settled.", "In meV per magnetic atom, the energy along [−0.03 0 1] less that along b is made of +0.0174 from spin–orbit coupling in second variation and +0.0063 from the dipolar fields between the atoms (without a sample's shape). Half the change in each element's spin–orbit energy is K +0.0000, Ge −0.0185, V −0.0441, Te +0.0817. That splits what two elements cause together equally between them, and would add up to the first part if second order were exact.", "Orbital moments are means over a site's atoms, projected on orthogonalised (Löwdin) atomic orbitals, in second variation, and positive where parallel to the atom's spin.", "The anisotropy field 2|K|/M would be 0.41 T and the hardness 1.26, but no field, magnetic hardness or energy product is given as a value, since K's sign isn't settled.", "The elements' parts nearly cancel, so second variation may be far off a self-consistent result.", "The dipolar part is summed over the spin density of the run without spin–orbit coupling. It leaves out each atom's field on itself, taking an atom to be all the points that lie nearest to it. With touching spheres as the atoms, it would be +0.0055 meV per magnetic atom, in place of +0.0063.", "In its projected form, r²SCAN sees the spin density only along the direction that is being tested, so a tilt of the spins away from that direction has no exchange field.", "The finest k-mesh has 384 points, with a smearing of 0.05 eV. The directions are compared by their free energies at that smearing. The PAW data and the cutoff, of 429 eV, are the defaults of the DFT code.", "The remaining notes are on the crystal's structure and ground state.", "Calculated moments can open a gap as narrow as this crystal's in one that is really a metal, as r²SCAN's do in TaSe₂, though a real gap may also be wider."]}, "run_times": {"this_property": ["r²SCAN single point (12 atoms, 48 k-points, spin-polarised): 25 s on 4 vCPUs (Intel Xeon).", "NumPy and SciPy, dipolar sum over the spin density: 10 s on 4 vCPUs (Intel Xeon).", "r²SCAN single point with force-theorem magnetic anisotropy, continued from the converged state, 2 runs (12 atoms, 48 k-points, spin-polarised): 64 s and 3.4 min (384-point k-mesh for the non-self-consistent bands) on 4 vCPUs (Intel Xeon).", "Together these used 20 vCPU-minutes."]}}